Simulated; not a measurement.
{"title": "Solution and diffusion of Br in amorphous TaN", "host": "amorphous TaN", "guest": "Br", "method": "Plane-wave PAW DFT in VASP 6.6.1, as means over periodic cells of 100 to 120 atoms that learned potentials quenched. The learned potential PET-MAD-S 1.6 mapped the guest's sites and hops. r²SCAN chose among them, and relaxed the lowest site and the highest saddle. PBEsol and RPBE are single points on those structures, scaled to their own volumes of the host, and may themselves prefer others. The searches, relaxations and vibrations used 400 eV, the k-point (¼, ¼, ¼), Gaussian smearing of 0.15 eV and, for most elements, cheaper PAW files. The final single points used 500 eV, a shifted 2×2×2 mesh and smearing of 0.1 eV, extrapolated to none, with the files N_GW_new, Br_GW, Ta_pv. Atoms were moved without spin. r²SCAN's final run was repeated from starting moments for the glass alone, and for another structure if that or a rough test of its own gained over 0.01 eV. The lower counts, and the other methods have no spin. r²SCAN favours moments, so a few μB in a cell needn't mean that the real glass is magnetic. The potential's own forces on the glass alone were subtracted from it, and we added weak springs against the glass's rearrangements, which it puts too low. Sites and tops were ranked by DFT's single points, less the potential's estimate of their further relaxation, and it also chose the steps of DFT's relaxations. The highest saddle was converged on DFT's forces, has a negative curvature along its mode, and was relaxed to both sides. The energies of the other sites and tops are r²SCAN's single points at structures that the potential relaxed, and so are too high, and can lie over the converged saddle. The chain's neighbours and jumps are all the potential's, and its sample of places is spread evenly over the potential's ranking.", "lab_check": "This sort of case hasn't been checked against measurements. For H in metallic glasses, the same calculation mostly gave barriers that were too high, by 30 to 80%, and too low a D.", "known_errors": "Six cells with H, O or F were repeated in r²SCAN in four ways: on a 3×3×3 mesh, at 600 eV with more exact PAW files, relaxed on the final settings, and in a second program (our DFT code). The activation energy of diffusion moved by at most 0.08 eV or 6%, and the solution energy by at most 0.03 eV or 14% for H, and 0.11 eV or 3% for O and F. The search can err by more. A harder map, from another seed, changed neither energy in three cells with H. In six with O or F it left the solution energy alone, and changed the activation energy by −7 to +3%, or once by −13% through a fall of the glass's own. In three with Cl it moved the solution energy by −0.9 to +0.2 eV (up to 70%), and the activation energy by −8 to +39%. Relaxing four more sites in DFT gave a lower total energy in 2 of 12 cells with O or F, by 8 and 24% of the activation energy, perhaps through falls of the glass's own. No other guest had these tests. They came before a further search, with the guest in each host atom's place, which a cell names if it had it. Between the cells of one glass, the activation energy of diffusion has a standard deviation of about 15%. The solution energy's is 0.06 eV for H in alloys and 0.2 eV in nitrides and carbides (of a typical 0.4 eV), 0.2 to 0.3 eV for N, O and F (about 10%), 0.3 to 0.4 eV for B, C and Cl (35 to 50%), and 0.2, 0.45 and 0.7 eV for He, S and Ar (about 20%). Br's is 0.7 eV, as large as its typical value. A smaller difference between two hosts may be chance.", "the_host": {"cells": "3 periodic cells with no surface, chosen from four or five for a low energy and no strong Bragg peak, though so small a cell can be partly ordered or demixed. Learned potentials quenched them from the melt (NEP89, under 1 GPa, at about 600 K/ps; PET-MAD-S 1.6 at about 300 K/ps), with springs to keep hot anions from pairing. The learned PET-MAD-S 1.6 annealed each briefly and kept whichever of 430 or more local disturbances, swaps of unlike atoms among them, lowered it, and r²SCAN relaxed it to about zero stress, in our DFT code, which also gave its density and modulus. Such a glass can still settle further, and a deposited film can be more porous, less pure or crystalline.", "atoms_in_a_cell": {"N": 56, "Ta": 56}, "density_g_cm3": 13.41, "rough_bulk_modulus_GPa": 250.0}, "definitions": "The guest is one added, neutral atom in a cell of fixed size. No atom is taken out, so a slow reaction with the film could end lower. Its solution energy is that of the lowest site found, over the glass and one atom's share of Br₂ gas, in the same method. The activation energy of permeation is that of the highest saddle on the lowest chain of hops found that repeats without end, in whichever direction is easiest, from the same zero, and can be negative. That of diffusion is the difference of the two. Both are for a dilute guest that has found the lowest site, with no pores, surfaces or other guests, and none of the three includes vibrations. A chain restores the glass once in each period, so any easier way that leaves it changed, as by trading places with its atoms, is missed. Sites at which the potential shows that the glass has had a fall of its own aren't used. Where DFT still finds that the glass's moves at the site or the saddle lower it without the guest, that energy counts from the lower glass. The guest's own damage can hide such a fall, and none is taken out of the total energies of the chain and the other places. Vibrations are the guest's own, harmonic, with the host held, and at the saddle the two highest count. All three can be real there, since the unstable mode also moves the host. A zero-point term is to be added to its energy. D can be off by several orders of magnitude, and by most when cold. It's the chain's mean squared jump times the quantum harmonic rate from the lowest site over the highest saddle, with no tunnelling, no other sites filled and no other saddles. Its mean over the cells is geometric. A partial volume comes from the rise in pressure and the host's rough bulk modulus, and so does the estimated change at a relaxed volume, which isn't included in any value. Neighbours are at most 15% farther than the nearest atom, or 28% once each distance is divided by the sum of the two covalent radii. atoms_near gives the x, y and z from the guest, in Å, of the atoms within 3.4 Å. Charges are Bader's.", "means_over_the_cells": {"solution_energy_eV": {"PBEsol": -0.08, "RPBE": 0.58}, "activation_energy_of_permeation_eV": {"r²SCAN": 5.46, "PBEsol": 5.0, "RPBE": 5.49}, "activation_energy_of_diffusion_eV": {"r²SCAN": 5.26, "PBEsol": 5.08, "RPBE": 4.91}, "zero-point_terms_eV": {"r²SCAN": {"solution_energy": 0.02, "activation_energy_of_permeation": 0.02, "activation_energy_of_diffusion": 0.0}}, "log10_of_D_in_m²_per_s": {"25 °C": {"r²SCAN": -96.4, "PBEsol": -93.3, "RPBE": -90.4, "spread": 6.0}, "100 °C": {"r²SCAN": -78.5, "PBEsol": -76.1, "RPBE": -73.7, "spread": 4.8}, "400 °C": {"r²SCAN": -46.8, "PBEsol": -45.5, "RPBE": -44.1, "spread": 2.7}}, "log10_of_the_ideal_gas's_pressure_in_bar_that_half_fills_the_lowest_site": {"25 °C": {"r²SCAN": 17.0, "PBEsol": 7.4, "RPBE": 29.9, "spread": 22.5}, "100 °C": {"r²SCAN": 15.5, "PBEsol": 7.8, "RPBE": 25.8, "spread": 17.9}, "400 °C": {"r²SCAN": 12.7, "PBEsol": 8.5, "RPBE": 18.4, "spread": 9.9}}}, "methods_agree_on_the_sign_of": {"solution_energy": false, "activation_energy_of_permeation": true}, "methods'_spread_as_a_%_of_the_activation_energy_of_diffusion": 7, "by_cell": {"cell 1": {"search": "On the potential, 220 starts, 100 shakes of the lower sites and 601 rough paths gave sites at 90 places over 1 Å apart, and 35 saddles. No saddles were found to join 41 of the paths that were refined, which count by their highest points. Of its 200 minima, 7 weren't used, as the glass there had made a move that, on the potential, also lowers it without the guest. In its further search for the lowest site, 1445 starts had the guest in a host atom's place, and that atom in a hole beside it.", "solution_energy_eV": {"PBEsol": -0.35, "RPBE": 0.45}, "activation_energy_of_permeation_eV": {"r²SCAN": 6.1, "PBEsol": 5.57, "RPBE": 6.1}, "activation_energy_of_diffusion_eV": {"r²SCAN": 6.04, "PBEsol": 5.92, "RPBE": 5.65}, "r²SCAN": {"lowest_site": {"neighbours_Å": "Ta 2.55, N 2.81, N 2.84, N 2.86, Ta 2.86, Ta 2.92, Ta 3.00, Ta 3.06, Ta 3.14", "charge_e": -0.65, "cell's_moment_μB": {"with_the_guest": 0.0, "glass_alone": 0.0}, "wavenumbers_per_cm": "121, 151, 221", "partial_volume_Å³": 13.7, "estimated_change_at_a_relaxed_volume_eV": -0.18, "host's_largest_move_Å": "N 1.39", "without_the_guest": "the glass relaxes to another state, at +0.58 eV on the searches' settings", "atoms_near": "Ta 0.83 2.22 -0.94; N 1.50 -2.34 0.37; N -2.74 -0.18 0.69; N 1.58 2.17 0.98; Ta 0.14 -2.55 -1.29; Ta 2.68 -0.84 -0.78; N 1.19 -1.14 -2.45; Ta -1.21 -0.04 -2.75; N -1.32 -2.74 0.25; Ta -2.63 1.38 -0.71; Ta 0.54 1.46 2.72; N -1.09 -0.03 2.97; N 1.81 -0.20 2.70; N -1.19 3.06 -0.83; N 0.20 1.58 -3.00; Ta -2.09 -1.73 2.04"}, "highest_saddle": {"neighbours_Å": "Ta 2.36, N 2.36, Ta 2.50, Ta 2.83, Ta 2.87", "charge_e": -0.61, "cell's_moment_μB": {"with_the_guest": 0.0, "glass_alone": 0.0}, "wavenumbers_per_cm": "45, 210, 328", "partial_volume_Å³": 26.9, "estimated_change_at_a_relaxed_volume_eV": -0.56, "host's_largest_move_Å": "Ta 1.82", "without_the_guest": "the glass relaxes to another state, at +0.23 eV on the searches' settings"}, "total_energies_over_the_lowest_site's_on_the_searches'_settings_eV": {"an_even_sample_of_the_places": [["2 N, 5 Ta", 2.04], ["5 N, 5 Ta", 2.92], ["6 N, 5 Ta", 3.94], ["2 N, 7 Ta", 4.69], ["3 N, 5 Ta", 5.37], ["2 N, 6 Ta", 5.84], ["3 N, 4 Ta", 5.99], ["3 N, 5 Ta", 6.36], ["3 N, 5 Ta", 6.54], ["4 N, 4 Ta", 7.63]], "one_period_of_the_chain": [{"from": "4 N, 7 Ta", "site_eV": 2.9, "jump_Å": 2.9, "through": "1 N, 3 Ta", "converged_saddle_eV": 5.9}, {"from": "1 N, 6 Ta", "site_eV": 2.4, "jump_Å": 0.1, "through": "1 N, 6 Ta", "top_eV": 2.54}, {"from": "1 N, 5 Ta", "site_eV": 2.44, "jump_Å": 0.7, "through": "2 N, 5 Ta", "top_eV": 3.68}, {"from": "1 N, 4 Ta", "site_eV": 2.46, "jump_Å": 0.3, "through": "2 N, 5 Ta", "top_eV": 2.84}, {"from": "2 N, 5 Ta", "site_eV": 2.45, "jump_Å": 0.1, "through": "2 N, 5 Ta", "top_eV": 2.67}, {"from": "2 N, 5 Ta", "site_eV": 2.62, "jump_Å": 0.1, "saddle": "none on the potential"}, {"from": "2 N, 5 Ta", "site_eV": 2.04, "jump_Å": 0.7, "through": "3 N, 6 Ta", "rough_path's_top_eV": 3.74}, {"from": "3 N, 5 Ta", "site_eV": 2.38, "jump_Å": 2.2, "through": "6 N, 6 Ta", "rough_path's_top_eV": 5.08}, {"from": "5 N, 6 Ta", "site_eV": 4.89, "jump_Å": 2.2, "through": "4 N, 7 Ta", "rough_path's_top_eV": 6.38}, {"from": "6 N, 6 Ta", "site_eV": 4.19, "jump_Å": 0.1, "through": "6 N, 6 Ta", "top_eV": 4.24}, {"from": "6 N, 6 Ta", "site_eV": 4.01, "jump_Å": 0.3, "through": "6 N, 6 Ta", "top_eV": 4.02}, {"from": "6 N, 5 Ta", "site_eV": 3.94, "jump_Å": 1.1, "through": "7 N, 6 Ta", "rough_path's_top_eV": 4.61}, {"from": "3 N, 5 Ta", "site_eV": 2.43, "jump_Å": 2.7, "through": "4 N, 6 Ta", "top_eV": 4.47}, {"from": "2 N, 6 Ta", "site_eV": 3.9, "jump_Å": 0.1, "through": "2 N, 6 Ta", "rough_path's_top_eV": 4.84}, {"from": "2 N, 6 Ta", "site_eV": 2.87, "jump_Å": 0.2, "through": "2 N, 6 Ta", "top_eV": 3.31}, {"from": "2 N, 6 Ta", "site_eV": 2.89, "jump_Å": 0.2, "through": "2 N, 6 Ta", "top_eV": 2.76}, {"from": "2 N, 5 Ta", "site_eV": 2.73, "jump_Å": 3.2, "through": "2 N, 5 Ta", "rough_path's_top_eV": 5.72}]}}}, "cell 2": {"search": "On the potential, 220 starts, 100 shakes of the lower sites and 621 rough paths gave sites at 91 places over 1 Å apart, and 40 saddles. No saddles were found to join 9 of the paths that were refined, which count by their highest points. In its further search for the lowest site, 1455 starts had the guest in a host atom's place, and that atom in a hole beside it.", "solution_energy_eV": {"PBEsol": -0.7, "RPBE": 0.07}, "activation_energy_of_permeation_eV": {"PBEsol": 4.74, "RPBE": 5.05}, "activation_energy_of_diffusion_eV": {"r²SCAN": 5.57, "PBEsol": 5.44, "RPBE": 4.98}, "r²SCAN": {"lowest_site": {"neighbours_Å": "Ta 2.63, Ta 2.70, Ta 2.70, N 2.72, N 2.76, N 2.95, N 2.99, Ta 3.12", "charge_e": -0.56, "cell's_moment_μB": {"with_the_guest": 0.0, "glass_alone": 0.0}, "wavenumbers_per_cm": "136, 163, 218", "partial_volume_Å³": 17.4, "estimated_change_at_a_relaxed_volume_eV": -0.28, "host's_largest_move_Å": "N 4.32", "without_the_guest": "the glass relaxes to another state, at +0.73 eV on the searches' settings", "atoms_near": "Ta -1.62 -1.65 1.26; Ta -0.74 1.11 2.35; Ta -2.32 0.98 -0.97; N 0.03 -0.92 2.56; N 1.56 1.16 -1.96; N -1.18 0.36 -2.69; N -0.82 2.66 -1.08; Ta 1.36 2.74 -0.60; N -2.34 1.92 0.94; N 0.71 -1.78 -2.55; N 1.95 -2.54 -0.04; N -3.17 -0.73 0.00; N 0.68 2.85 1.46"}, "highest_saddle": {"neighbours_Å": "Ta 2.44, Ta 2.52, Ta 2.57, N 2.63, N 2.63, N 2.67, N 2.73, N 2.74, Ta 2.93, Ta 3.04", "charge_e": -0.53, "cell's_moment_μB": {"with_the_guest": 0.0, "glass_alone": 0.0}, "wavenumbers_per_cm": "140, 240, 303", "partial_volume_Å³": 30.3, "estimated_change_at_a_relaxed_volume_eV": -0.71, "host's_largest_move_Å": "N 2.04", "without_the_guest": "the glass relaxes to another state, at +0.72 eV on the searches' settings", "atoms_near": "Ta -1.32 0.43 -2.00; Ta 1.79 -1.76 0.27; Ta -0.29 2.42 0.81; N 0.81 1.01 2.29; N -2.54 -0.32 -0.63; N 0.22 -1.98 1.78; N 1.66 2.14 0.30; N 0.57 -2.35 -1.29; Ta -0.91 -2.78 0.13; N -1.82 1.49 1.86; N -1.78 2.28 -0.83; N 2.77 -0.44 -1.09; Ta 2.16 1.49 -1.54; N 0.39 2.09 -2.45"}, "total_energies_over_the_lowest_site's_on_the_searches'_settings_eV": {"an_even_sample_of_the_places": [["2 N, 5 Ta", 2.14], ["3 N, 5 Ta", 4.04], ["5 N, 5 Ta", 4.01], ["6 N, 5 Ta", 4.6], ["5 N, 6 Ta", 5.48], ["4 N, 4 Ta", 5.6], ["1 N, 6 Ta", 6.03], ["2 N, 6 Ta", 6.91], ["3 N, 6 Ta", 7.56], ["1 N, 6 Ta", 9.81]], "one_period_of_the_chain": [{"from": "4 N, 5 Ta", "site_eV": 5.75, "jump_Å": 0.4, "through": "5 N, 5 Ta", "converged_saddle_eV": 5.52}, {"from": "6 N, 4 Ta", "site_eV": 4.74, "jump_Å": 1.2, "through": "6 N, 5 Ta", "converged_saddle_eV": 5.41}, {"from": "3 N, 5 Ta", "site_eV": 4.62, "jump_Å": 0.1, "saddle": "none on the potential"}, {"from": "4 N, 6 Ta", "site_eV": 5.11, "jump_Å": 0.1, "through": "4 N, 6 Ta", "top_eV": 5.0}, {"from": "5 N, 6 Ta", "site_eV": 4.13, "jump_Å": 0.7, "through": "5 N, 6 Ta", "top_eV": 5.38}, {"from": "7 N, 6 Ta", "site_eV": 3.05, "jump_Å": 0.4, "through": "5 N, 5 Ta", "top_eV": 3.77}, {"from": "5 N, 5 Ta", "site_eV": 3.77, "jump_Å": 0.1, "saddle": "none on the potential"}, {"from": "6 N, 5 Ta", "site_eV": 4.2, "jump_Å": 2.8, "through": "1 N, 3 Ta", "converged_saddle_eV": 5.36}, {"from": "2 N, 5 Ta", "site_eV": 4.96, "jump_Å": 0.1, "through": "2 N, 5 Ta", "top_eV": 5.06}, {"from": "2 N, 5 Ta", "site_eV": 3.2, "jump_Å": 1.1, "through": "5 N, 5 Ta", "top_eV": 5.25}, {"from": "5 N, 6 Ta", "site_eV": 4.94, "jump_Å": 1.7, "through": "5 N, 4 Ta", "top_eV": 5.1}, {"from": "5 N, 4 Ta", "site_eV": 2.31, "jump_Å": 0.2, "through": "1 N, 4 Ta", "top_eV": 4.07}, {"from": "1 N, 4 Ta", "site_eV": 3.97, "jump_Å": 2.0, "through": "1 N, 4 Ta", "top_eV": 4.45}, {"from": "5 N, 7 Ta", "site_eV": 2.57, "jump_Å": 0.2, "through": "5 N, 7 Ta", "top_eV": 3.47}, {"from": "4 N, 6 Ta", "site_eV": 2.27, "jump_Å": 2.2, "through": "4 N, 6 Ta", "rough_path's_top_eV": 5.76}, {"from": "3 N, 6 Ta", "site_eV": 5.05, "jump_Å": 2.2, "through": "1 N, 4 Ta", "top_eV": 5.57}, {"from": "4 N, 5 Ta", "site_eV": 5.05, "jump_Å": 0.2, "through": "4 N, 5 Ta", "top_eV": 5.89}]}}}, "cell 3": {"search": "On the potential, 220 starts, 100 shakes of the lower sites and 624 rough paths gave sites at 99 places over 1 Å apart, and 46 saddles. No saddles were found to join 11 of the paths that were refined, which count by their highest points. Of its 234 minima, 4 weren't used, as the glass there had made a move that, on the potential, also lowers it without the guest. In its further search for the lowest site, 1451 starts had the guest in a host atom's place, and that atom in a hole beside it.", "solution_energy_eV": {"PBEsol": 0.8, "RPBE": 1.22}, "activation_energy_of_permeation_eV": {"r²SCAN": 5.2, "PBEsol": 4.68, "RPBE": 5.31}, "activation_energy_of_diffusion_eV": {"r²SCAN": 4.18, "PBEsol": 3.88, "RPBE": 4.09}, "r²SCAN": {"lowest_site": {"neighbours_Å": "Ta 2.67, Ta 2.70, N 2.74, Ta 2.88, Ta 2.88, N 2.94, Ta 3.02", "charge_e": -0.61, "cell's_moment_μB": {"with_the_guest": 0.0, "glass_alone": 0.0}, "wavenumbers_per_cm": "152, 170, 190", "partial_volume_Å³": 24.9, "estimated_change_at_a_relaxed_volume_eV": -0.5, "host's_largest_move_Å": "N 3.11", "without_the_guest": "the glass relaxes to another state, at +2.96 eV on the searches' settings"}, "highest_saddle": {"neighbours_Å": "Ta 2.48, N 2.55, Ta 2.56, Ta 2.68, Ta 2.77, Ta 2.79, Ta 2.79, Ta 3.07", "charge_e": -0.82, "cell's_moment_μB": {"with_the_guest": 0.0, "glass_alone": 0.0}, "wavenumbers_per_cm": "120, 188, 272", "partial_volume_Å³": 23.7, "estimated_change_at_a_relaxed_volume_eV": -0.46, "host's_largest_move_Å": "Ta 1.56", "without_the_guest": "the glass relaxes back", "atoms_near": "Ta 0.51 -1.49 -1.91; N 0.52 1.69 1.84; Ta -1.37 0.27 2.14; Ta 1.27 2.34 -0.25; Ta 2.75 -0.23 0.16; Ta -2.52 -1.09 -0.52; Ta -1.42 1.38 -1.97; N 2.18 0.90 -1.59; N -0.24 -2.88 -0.69; Ta -0.41 -2.75 1.30; N -0.14 -1.33 2.85; N -0.17 0.21 -3.15; N 2.34 -1.98 1.16"}, "total_energies_over_the_lowest_site's_on_the_searches'_settings_eV": {"an_even_sample_of_the_places": [["5 N, 5 Ta", 1.69], ["3 N, 4 Ta", 2.11], ["3 N, 6 Ta", 2.13], ["3 N, 5 Ta", 2.73], ["1 N, 4 Ta", 2.73], ["3 N, 6 Ta", 3.73], ["6 N, 6 Ta", 4.08], ["1 N, 5 Ta", 4.69], ["4 N, 5 Ta", 4.74], ["3 N, 6 Ta", 6.19]], "one_period_of_the_chain": [{"from": "1 N, 7 Ta", "site_eV": 3.62, "jump_Å": 0.3, "through": "1 N, 7 Ta", "converged_saddle_eV": 4.19}, {"from": "1 N, 7 Ta", "site_eV": 3.26, "jump_Å": 0.1, "saddle": "none on the potential"}, {"from": "1 N, 7 Ta", "site_eV": 4.0, "jump_Å": 2.1, "through": "1 N, 5 Ta", "top_eV": 4.08}, {"from": "2 N, 6 Ta", "site_eV": 3.73, "jump_Å": 2.3, "through": "2 N, 6 Ta", "top_eV": 4.31}, {"from": "3 N, 4 Ta", "site_eV": 1.63, "jump_Å": 1.9, "through": "5 N, 8 Ta", "converged_saddle_eV": 4.13}, {"from": "4 N, 6 Ta", "site_eV": 4.48, "jump_Å": 0.7, "through": "4 N, 7 Ta", "top_eV": 4.46}, {"from": "4 N, 7 Ta", "site_eV": 4.47, "jump_Å": 1.0, "saddle": "none on the potential"}, {"from": "3 N, 6 Ta", "site_eV": 4.06, "jump_Å": 1.6, "through": "3 N, 7 Ta", "top_eV": 4.28}, {"from": "4 N, 4 Ta", "site_eV": 3.32, "jump_Å": 0.7, "through": "4 N, 4 Ta", "top_eV": 4.16}, {"from": "4 N, 4 Ta", "site_eV": 3.73, "jump_Å": 0.0, "saddle": "none on the potential"}, {"from": "4 N, 4 Ta", "site_eV": 3.42, "jump_Å": 2.7, "through": "3 N, 5 Ta", "top_eV": 3.8}, {"from": "7 N, 6 Ta", "site_eV": 3.44, "jump_Å": 0.1, "saddle": "none on the potential"}, {"from": "7 N, 6 Ta", "site_eV": 2.47, "jump_Å": 1.6, "through": "2 N, 6 Ta", "rough_path's_top_eV": 2.72}, {"from": "2 N, 6 Ta", "site_eV": 0.82, "jump_Å": 0.3, "through": "3 N, 6 Ta", "top_eV": 1.99}, {"from": "2 N, 6 Ta", "site_eV": 1.23, "jump_Å": 1.1, "through": "2 N, 4 Ta", "top_eV": 1.28}, {"from": "4 N, 6 Ta", "site_eV": 1.25, "jump_Å": 0.3, "through": "5 N, 6 Ta", "top_eV": 2.23}, {"from": "5 N, 6 Ta", "site_eV": 1.86, "jump_Å": 0.5, "through": "4 N, 7 Ta", "top_eV": 2.41}, {"from": "4 N, 7 Ta", "site_eV": 2.44, "jump_Å": 0.9, "through": "2 N, 7 Ta", "top_eV": 2.96}, {"from": "1 N, 6 Ta", "site_eV": 1.54, "jump_Å": 1.6, "through": "1 N, 4 Ta", "top_eV": 2.3}, {"from": "3 N, 6 Ta", "site_eV": 2.13, "jump_Å": 0.9, "through": "2 N, 5 Ta", "top_eV": 3.06}, {"from": "2 N, 6 Ta", "site_eV": 3.13, "jump_Å": 1.5, "through": "5 Ta", "top_eV": 4.36}]}}}}, "doubts": ["Some of these results are doubtful; see the notes after them."], "notes_on_the_results": {"doubts": ["In cell 2, at the lowest site one of the host's N atoms has moved 4.3 Å, to another place. The search can miss lower sites of that sort, and the way to this one wasn't calculated.", "In cell 2, the motion across the highest saddle is chiefly that of the host's atoms, so the guest's own vibrations give a poor prefactor.", "In cell 3, the guest at another site set off a fall of the glass's own, of 0.20 eV in r²SCAN on the searches' settings, so this cell isn't fully settled. Counted from that lower glass, the site was less deep. That glass's own saddles weren't calculated, so the activation energies are unsure by about as much as the fall.", "In cell 3, at the lowest site one of the host's N atoms has moved 3.1 Å, to another place. The search can miss lower sites of that sort, and the way to this one wasn't calculated.", "In cell 3, the motion across the highest saddle is chiefly that of the host's atoms, so the guest's own vibrations give a poor prefactor."]}, "run_times": ["r²SCAN relaxation of the glass alone, in VASP, 3 runs (112 atoms): 322 to 523 s each on 16 vCPUs (AMD EPYC, Intel Xeon).", "a map of the guest's sites and hops on the learned potential PET-MAD-S 1.6, 3 runs (113 atoms): 4,884 to 7,573 s each on 32 vCPUs (Intel Xeon).", "r²SCAN single points, relaxations and vibrations at the guest's sites, in VASP, 6 runs (113 atoms): 511 to 2,065 s each on 32 vCPUs (AMD EPYC, Intel Xeon).", "final r²SCAN single point without spin, in VASP, 13 runs (112 to 113 atoms): 488 to 1,777 s each on 32 vCPUs (AMD EPYC, Intel Xeon).", "final r²SCAN single point with spin, in VASP, 3 runs (112 atoms): 1,474 to 1,540 s each on 32 vCPUs (AMD EPYC).", "r²SCAN single points with and without spin, in VASP, 10 runs (112 to 113 atoms): 327 to 1,220 s each on 16 vCPUs (AMD EPYC, Intel Xeon).", "final PBEsol single point without spin, in VASP, 13 runs (112 to 113 atoms): 220 to 439 s each on 32 vCPUs (AMD EPYC, Intel Xeon).", "final RPBE single point without spin, in VASP, 13 runs (112 to 113 atoms): 307 to 511 s each on 32 vCPUs (AMD EPYC, Intel Xeon).", "r²SCAN relaxation of the glass with its guest taken out, in VASP, 24 runs (112 atoms): 461 to 1,548 s each on 16 vCPUs (AMD EPYC, Intel Xeon).", "r²SCAN single points, saddles and vibrations along the guest's chains of hops, in VASP, 3 runs (113 atoms): 7,446 to 20,438 s each on 32 vCPUs (AMD EPYC, Intel Xeon).", "the guest in the host's atoms' places, on the learned potential PET-MAD-S 1.6, 3 runs (113 atoms): 1,909 to 2,647 s each on 32 vCPUs (Intel Xeon).", "r²SCAN single points of the guest's gas or crystal, in VASP (2 atoms): 250 s on 16 vCPUs (Intel Xeon).", "PBEsol single points of the guest's gas or crystal, in VASP (2 atoms): 216 s on 16 vCPUs (AMD EPYC).", "RPBE single points of the guest's gas or crystal, in VASP (2 atoms): 210 s on 16 vCPUs (Intel Xeon)."]}